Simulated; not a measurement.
{"step": "CH3C(CH2)CC(CH2)CH3* + O* → CH3C(CH)CC(CH2)CH3* + OH*", "face": "Ru(10-11)", "about": "Part of a network of reactions for the thermal atomic layer deposition of Ru on itself. The slab was cut from the crystal at rev-vdW-DF2's lattice (a = 2.711, c = 4.276 Å), and is 6.5 Å thick, with its lowest 50% of atoms held. In rev-vdW-DF2 its surface energy is 10% above that of the lowest face that was tried, (0001). In rev-vdW-DF2's tests of this slab with Cl, CO and an adatom, a finer k-mesh than the energies' moved an energy of adsorption by up to 0.02 eV (1.0%), a wider cell (where the site was the same) by 0.008 eV (0.4%), and more held layers by 0.09 eV (4.8%), where the percentages are of those energies' mean size.", "method": "Plane-wave PAW DFT in our DFT code. rev-vdW-DF2 made the structures and vibrations, from starts that learned potentials proposed, and r²SCAN+rVV10, optB88-vdW and RPBE are single points on those structures. optB88-vdW is close kin to rev-vdW-DF2, so their agreement shows little, and RPBE has no dispersion, so it binds large fragments too weakly. A star marks what is adsorbed. Each fragment is alone in its cell on a clean face, where a film that grows is crowded and rough. Energies are electronic, with no zero-point energy unless they say so. The slab is Ru56, with its lowest 28 atoms held, in a cell of 0.93 nm² by 25 Å, with a dipole correction. Its k-mesh is 2×2 shifted for structures and 3×3 for energies, which are extrapolated from a Gaussian smearing of 0.2 eV. Each energy had a search for lower electronic states. rev-vdW-DF2's also tested for a magnet, and the other methods have spin only where it found one. Wavenumbers are with the slab held still, so by the reduced mass the stretch of a bond to one of its atoms is too low, by up to about half where that atom is much the lighter. Reactants and products are each at their lowest found, and apart, from runs that aren't among those timed here. Atoms count as bonded within 1.22 times the sum of their covalent radii plus 0.1 Å, and hollows of different stacking aren't told apart.", "search": "The learned potential PET-MAD began 18 scans and 40 guesses with the bonds half made, and refined the lowest, which it also tried at 24 other places. Another learned potential climbed from 32 copies of the lowest tops. DFT tried 4 of the lowest paths, and a lower one may exist. Moves between sites and conformers are taken to be faster than the step. One calculator jumped between all these structures, which is the likely cause of any warning on its trajectory's energy.", "known_errors": ["Against 15 barriers of small molecules on Ru, Rh, Ir and NiAl, derived from measurements (three are those of functionals that match molecular beams, one of them RPBE), the mean absolute error was 0.41 eV (46% of the mean size) in rev-vdW-DF2, 0.50 (55%) in r²SCAN+rVV10, 0.35 (39%) in optB88-vdW and 0.16 (18%) in RPBE. On average rev-vdW-DF2 put the 7 from the gas 0.56 eV (77%) too low, the 5 splittings on the surface 0.29 eV (31%) too low and the 3 recombinations 0.28 eV (22%) too high. In rev-vdW-DF2, 29 differences between them of over 0.2 eV (0.87 on average) were 58% off, and 86% had the right sign. So rev-vdW-DF2 missed our pass mark (0.2 eV and 25%, with differences under 50% off and 85% right in sign). RPBE met it. Trends between faces are barely tested. No measured case had a halogen, a precursor or a large ligand, or was on Mo or a silicide.", "A random 162 steps were searched again on PET-MAD alone, about three times as hard and from another seed. In rev-vdW-DF2 its top was over 0.1 eV lower (about 14% of a typical barrier) in 24, and that much higher in 11. Only 10 of the lower ones were converged saddles that lead to the products, and those were at most 0.5 eV lower.", "As a test of the program alone, VASP made r²SCAN+rVV10 single points on the same structures for 1099 steps of smaller fragments without spin. Its barriers differed from our DFT code's by a mean 0.004 eV (0.6% of their mean size), and by at most 0.03."], "outcome": "The top is a saddle that was converged on DFT's forces, with a negative curvature along its mode. DFT relaxations from its two sides gave the structures before and after it. Those could stop at 0.05 eV/Å, so either may be a shelf and no true minimum.", "top_above_the_reactants_eV": {"rev-vdW-DF2": 1.16, "r²SCAN+rVV10": 1.24, "optB88-vdW": 1.18, "RPBE": 1.22, "range": "0.08 eV, 7% of their mean size (0.08 eV without RPBE)"}, "reaction_energy_eV": {"rev-vdW-DF2": 0.09, "r²SCAN+rVV10": -0.06, "optB88-vdW": 0.19, "RPBE": 0.15, "range": "0.25 eV, 204% of their mean size (0.25 eV without RPBE)", "signs": "differ"}, "rates": {"about": "By transition-state theory, at kT/h over the highest in free energy of the top and the two sides, with no tunnelling, diffusion or count of equivalent paths. Where two fragments meet, a constant is per site, and is to be multiplied by both coverages. The adsorbate's atoms vibrate harmonically on a rigid slab, with imaginary modes and those under 50 cm⁻¹ raised to that, which understates the entropy of what is loosely bound.", "°C": [200, 300, 400], "forward": {"rev-vdW-DF2_zero_point_change_to_the_top_eV": -0.13, "rev-vdW-DF2_prefactor_over_the_top_at_300_°C_per_s": "1.3e+13", "log10_rate_constant_per_s": {"rev-vdW-DF2": [2.0, 4.0, 5.4], "r²SCAN+rVV10": [1.2, 3.3, 4.8], "optB88-vdW": [1.8, 3.8, 5.3], "RPBE": [1.4, 3.5, 5.0], "range": [0.8, 0.7, 0.6], "range_without_RPBE": [0.8, 0.7, 0.6]}}, "backward": {"rev-vdW-DF2_zero_point_change_to_the_top_eV": -0.13, "rev-vdW-DF2_prefactor_over_the_top_at_300_°C_per_s": "1.2e+13", "log10_rate_constant_per_s": {"rev-vdW-DF2": [3.0, 4.8, 6.1], "r²SCAN+rVV10": [0.7, 2.9, 4.4], "optB88-vdW": [4.0, 5.6, 6.7], "RPBE": [3.0, 4.8, 6.1], "range": [3.3, 2.7, 2.3], "range_without_RPBE": [3.3, 2.7, 2.3]}}}, "in_rev-vdW-DF2": {"apart": {"CH3C(CH2)CC(CH2)CH3*": "C to 2 Ru (×3); H to 1 Ru (×2); C to 1 Ru (×2)", "O*": "O to 3 Ru", "CH3C(CH)CC(CH2)CH3*": "C to 3 Ru (×2); C to 1 Ru (×2); C to 2 Ru; H to 1 Ru", "OH*": "O to 3 Ru"}, "along_the_path": {"before": {"eV_against_the_top_on_the_structures_mesh": -0.88, "parting_C1–H2_Å": 1.1, "forming_H2–O18_Å": 2.32, "bonded": "C to 1 Ru (×3); C to 2 Ru (×2); H to 1 Ru; O to 3 Ru"}, "top": {"eV_against_the_top_on_the_structures_mesh": 0.0, "parting_C1–H2_Å": 1.45, "forming_H2–O18_Å": 1.28, "bonded": "C to 2 Ru (×3); H to 1 Ru (×2); C to 1 Ru; O to 3 Ru"}, "after": {"eV_against_the_top_on_the_structures_mesh": -0.83, "parting_C1–H2_Å": 2.56, "forming_H2–O18_Å": 0.98, "bonded": "C to 2 Ru (×3); C to 1 Ru; H to 1 Ru; O to 2 Ru"}}, "at_the_top": {"bonds_to_the_slab_Å": {"C1–Ru(s)": [2.16, 2.19], "H2–Ru(s)": [1.93], "C9–Ru(s)": [2.05, 2.08], "C10–Ru(s)": [2.46], "C11–Ru(s)": [2.17, 2.36], "H12–Ru(s)": [1.94], "O18–Ru(s)": [2.05, 2.08, 2.28]}, "own_bonds_Å": {"C1–C4": 1.44, "C4–C5": 1.51, "C4–C9": 1.44, "C9–C10": 1.42, "C10–C11": 1.47, "C11–H12": 1.16, "C10–C14": 1.51}, "bader_charge_e": -1.38, "bader_charges_e": {"C1": -0.41, "C4": -0.03, "C5": 0.03, "C9": -0.32, "C10": -0.03, "C11": -0.24, "C14": 0.02, "O18": -0.94}, "work_function_eV": {"clean": 5.2, "with_it": 4.13}, "d_band_centre_of_the_bonded_atoms_when_clean_eV": -1.38, "largest_move_of_a_slab_atom_Å": 0.11, "wavenumbers_cm-1": "1515i 80 99 118 140 166 200 203 235 261 286 289 322 360 393 442 486 497 545 566 601 615 715 788 863 948 955 981 988 997 1040 1107 1117 1170 1226 1243 1341 1345 1359 1375 1399 1421 1427 1432 1438 2338 2907 2919 2957 2971 2994 2996 3020 3029", "structure_Å": "C1 0.00 0.00 1.62; H2 1.45 -0.05 1.66; H3 -0.23 -0.85 2.28; C4 -0.47 1.28 2.07; C5 -1.22 1.39 3.38; H6 -1.89 0.53 3.52; H7 -1.81 2.31 3.43; H8 -0.50 1.39 4.22; C9 -0.03 2.51 1.45; C10 0.67 3.64 1.95; C11 0.18 5.00 1.68; H12 -0.96 5.06 1.89; H13 0.64 5.79 2.29; C14 1.70 3.47 3.04; H15 2.50 4.22 2.96; H16 1.21 3.61 4.02; H17 2.16 2.47 3.02; O18 2.71 -0.11 1.43; Ru(s) 1.15 -0.15 -0.24; Ru(s) -1.52 -0.14 0.09; Ru(s) 1.19 2.60 -0.23; Ru(s) -1.55 2.56 0.09; Ru(s) 1.17 5.29 -0.23; Ru(s) -1.50 5.31 0.04; Ru(s) 3.45 1.22 0.05; Ru(s) 3.41 -1.48 0.04"}}, "run_times": ["a search for a fragment's poses with the learned potential PET-MAD (73 atoms): 413 s on 16 vCPUs (AMD EPYC).", "a search for a step's saddles with the learned potential PET-MAD (74 atoms): 626 s on 16 vCPUs (Intel Xeon).", "rev-vdW-DF2 search for a saddle and its ends in our DFT code, with the learned potential PET-MAD choosing the steps, 2 runs (74 atoms): 604 to 1,356 s each on 16 vCPUs (AMD EPYC).", "rev-vdW-DF2 relaxation of a slab in our DFT code (56 atoms): 27 s on 16 vCPUs (AMD EPYC).", "rev-vdW-DF2 single point on a slab in our DFT code, with a search for lower electronic states, 3 runs (56 to 74 atoms): 19 to 386 s each on 16 vCPUs (AMD EPYC).", "r²SCAN+rVV10 single point on a slab in our DFT code, with a search for lower electronic states, 2 runs (56 to 74 atoms): 107 to 239 s each on 16 vCPUs (AMD EPYC, Intel Xeon).", "optB88-vdW single point on a slab in our DFT code, with a search for lower electronic states, 2 runs (56 to 74 atoms): 48 to 68 s each on 16 vCPUs (AMD EPYC, Intel Xeon).", "RPBE single point on a slab in our DFT code, with a search for lower electronic states, 2 runs (56 to 74 atoms): 29 to 35 s each on 16 vCPUs (AMD EPYC).", "searches for saddles and their ends with a learned potential, and not DFT (74 atoms): 15 s on one shared H100.", "rev-vdW-DF2 force constants of an adsorbate by finite differences in our DFT code, 3 runs (74 atoms): 440 to 880 s each on 16 vCPUs (AMD EPYC, Intel Xeon)."]}